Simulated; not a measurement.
{"formula": "SiC", "crystal": "3C-SiC", "space_group": "F-43m", "property": "how much a point defect lowers the lattice thermal conductivity", "of": {"defect": "Cd on Si's site", "site": "4a (0, 0, 0)", "charge": 1, "unpaired_electrons": 3, "guest's_distance_from_that_site_in_r²SCAN_Å": 0.01, "masses_amu": {"Cd": 112.4, "Si": 28.1}, "1e20_per_cm3_as_percent_of_the_atoms": 0.1}, "series": ["Defects on Si's site in 3C-SiC, at a charge of +1, as scatterers of heat", "Cd on Si's site in 3C-SiC, at each charge, as a scatterer of heat", "Cd on Si's site in different crystals, at a charge of +1, as a scatterer of heat"], "method": {"programs": "VASP 6.6.1 for the forces, phono3py 4.13 for three-phonon scattering and the Boltzmann equation, FourPhonon 1.3 for four-phonon scattering, and our own scripts for the sum over the three lowest branches, isotope scattering (by Tamura's formula), relaxations, force constants and T-matrix", "steps": ["The defect's spin and starting structure were taken from a separate search of ours in VASP, among several structures.", "It was relaxed in r²SCAN in supercells of 64 and 216 sites, and from r²SCAN's structure in HSE06 and in PBEsol in 64, each at that method's own lattice constants, in a uniform background charge, with its spin held. Since one k-point can distort a defect in the small supercell, r²SCAN relaxed it there with 4 symmetric ones, and the force that one alone then leaves was taken out of the other two methods' relaxations. Its distances and stretching constants are given for the large supercell in r²SCAN, and for the small one in the other two. ", "In each of those, force constants were calculated for the guest and its first neighbours, and for any far-moved or spin-bearing atoms and their neighbours, by moves of ±0.02 Å, with symmetry used for equivalent atoms. In r²SCAN's small supercell that was done for the nearest 17 atoms, out to about the second neighbours, and every method takes the outer ones' part from there. HSE06 and PBEsol take the change from the small supercell to the large one from r²SCAN. Further out, to about 8 Å, the change in the force constants comes from the defect's strain and the pure crystal's third-order constants.", "Each phonon's rate of scattering is the T-matrix's, which holds to all orders for one defect in an endless crystal (after Mingo and others, 2010). It's averaged over the defect's orientations, multiplied by the concentration, and added to the phonon's other rates. A rate that is given for a frequency is a weighted mean over the phonons within about 12% of it, each scaled to it as the fourth power (or within about 20% and as the square, for the pure crystal's). So near a sharp resonance it can be far from the rate at that very frequency. Mass and bonds interfere, so their separate parts don't add up to the whole. A resonance here is a frequency at which one scattering channel's phase shift rises through an odd multiple of π/2, where that channel scatters as strongly as it can. It may be sharp or very broad, and is counted only if the shift goes on by at least 0.1π before it falls back. The shifts are found with the crystal's spectrum smoothed over about 0.2% of its highest frequency, so a resonance that needs a sharper feature of that spectrum, such as a flat band's edge, isn't counted. In 200 tests on coarser grids of frequencies and wavevectors, 96% gave the same result within 3%. In the others the lowest resonance moved by up to 60%, or was found on only one grid.", "The pure crystal was relaxed in each method, at 0 K and with no thermal expansion. HSE06's was relaxed in r²SCAN with the hybrid's change in the forces and stress added, as found in a supercell of 64 atoms.", "Its harmonic force constants come from moving each atom by ±0.02 Å, in r²SCAN in a supercell of 216 atoms. HSE06's and PBEsol's are those, plus the method's own difference from r²SCAN in 64 atoms. Each supercell has one k-point, away from Γ, and a cutoff of 420 eV. The dipoles' long-range part has VASP's Born charges in PBEsol, and the electronic permittivity in r²SCAN from our DFT code. It's multiplied by 1.02 in HSE06 and 0.92 in PBEsol, as fitted to their distant force constants.", "Its third- and fourth-order constants were fitted to the forces in small, randomly shaken supercells, in r²SCAN and in PBEsol. HSE06 has no fit of its own. It takes r²SCAN's, with the third order multiplied by 1.02, the ratio of the two methods' cubic forces in one shaken supercell.", "The conductivity is the lattice's alone, with three-phonon, four-phonon and natural isotope scattering, and is a mean over directions unless one is named. Relaxation times were summed over a mesh of 29,791 wavevectors, except in the three lowest branches, which our own script summed over 6,000 distinct ones that crowd towards Γ. There the three- and four-phonon rates are interpolated, with the three-phonon ones near Γ calculated on meshes two and four times as fine. For longer waves than were calculated, both are taken to fall as the square of the frequency. What the full solution of the Boltzmann equation adds to the relaxation times' result was taken from a mesh of 9,261 wavevectors, and the tunnelling between branches was added."], "known_error": "This method missed our pass mark against measurements at 300 K. For 11 impurities that give few free carriers, r²SCAN's added thermal resistivity is typically off by a factor of 1.6, either way, where the mark was 1.5. The worst three are off by 2.5 to 3, and the conductivity itself typically by 22%. Of 21 pairs of their samples that differ clearly, 15 are in the right order. A twelfth impurity gave no result. It's much worse for dopants that give free carriers. For five in Si, 3C-SiC and GaN, the measured added resistivity is typically four times r²SCAN's, and can be far more, probably because the carriers' own scattering is left out. So these values aren't those of a crystal with that many free carriers. The change in the force constants is cut off beyond the nearest atoms, in every method alike. Against r²SCAN's own forces for a frozen sound wave, on ten dopants, that put the bonds' part of the scattering off by about 10% in the middle of the acoustic band, and by a typical factor of 1.5 (2.7 at worst) at the lowest frequencies tested, either way. Against published calculations of 12 defects, r²SCAN's added resistivity is within 40% for nine. For three shallow dopants it's about two to four times smaller than theirs, which we haven't explained."}, "results": {"r²SCAN": {"mean_conductivity_at_300_K_without_free_carriers_W_per_m_K": {"pure": 477, "1e17 per cm³": 472, "1e18 per cm³": 447, "1e19 per cm³": 358, "1e20 per cm³": 173, "1e21 per cm³": 46.1}, "defects_per_cm3_that_lower_it_by": {"a tenth": 2.1e+18, "half": 4.7e+19}, "with_1e20_defects_per_cm3": {"fall_at_300_K_percent": 64, "added_thermal_resistivity_at_300_K_m_K_per_kW": 3.7, "conductivity_at_300_K_with_part_of_the_scattering_W_per_m_K": {"the change of mass alone": 192, "the change of the bonds alone": 243}, "other_conductivities_W_per_m_K": {"at 200 K": {"pure": 921, "with_defects": 223}, "at 400 K": {"pure": 317, "with_defects": 143}, "at 600 K": {"pure": 190, "with_defects": 107}, "with boundaries that limit free paths to 20 nm, at 300 K": {"pure": 37.9, "with_defects": 29.5}, "with boundaries that limit free paths to 100 nm, at 300 K": {"pure": 115, "with_defects": 63.8}, "with boundaries that limit free paths to 1000 nm, at 300 K": {"pure": 282, "with_defects": 101}}, "below_which_half_of_the_heat_is_carried_by_relaxation_times_at_300_K": {"frequency_THz": {"pure": 5.7}, "free_path_nm": {"pure": 470}}, "mean_scattering_rates_of_phonons_at_300_K_per_ns": {"2 THz": {"by_the_defects": 1.5, "by_their_mass_alone": 0.75, "by_their_bonds_alone": 0.25, "in_the_pure_crystal": 1.9}, "3 THz": {"by_the_defects": 32, "by_their_mass_alone": 5.8, "by_their_bonds_alone": 1.4, "in_the_pure_crystal": 9.2}, "4 THz": {"by_the_defects": 670, "by_their_mass_alone": 40, "by_their_bonds_alone": 5.2, "in_the_pure_crystal": 8.1}, "6 THz": {"by_the_defects": 53, "by_their_mass_alone": 350, "by_their_bonds_alone": 71, "in_the_pure_crystal": 25}, "8 THz": {"by_the_defects": 84, "by_their_mass_alone": 85, "by_their_bonds_alone": 140, "in_the_pure_crystal": 28}, "12 THz": {"by_the_defects": 100, "by_their_mass_alone": 58, "by_their_bonds_alone": 79, "in_the_pure_crystal": 100}}}, "lowest_resonance": {"frequency_THz": 3.8}, "the_guest's_neighbours": [{"to": "4 C", "distance_Å": 2.18, "stretching_constant_eV_per_Å2": 6.3}], "Si's_neighbours_in_the_pure_crystal": [{"to": "4 C", "distance_Å": 1.89, "stretching_constant_eV_per_Å2": 10.0}], "principal_stiffnesses_against_moving_that_atom_alone_eV_per_Å2": {"Cd": [12.2, 12.6, 12.6], "Si in the pure crystal": [26.3, 26.3, 26.3]}}, "HSE06": {"mean_conductivity_at_300_K_without_free_carriers_W_per_m_K": {"pure": 517, "1e17 per cm³": 512, "1e18 per cm³": 484, "1e19 per cm³": 382, "1e20 per cm³": 178, "1e21 per cm³": 46.8}, "defects_per_cm3_that_lower_it_by": {"a tenth": 1.9e+18, "half": 4.2e+19}, "with_1e20_defects_per_cm3": {"fall_at_300_K_percent": 66, "added_thermal_resistivity_at_300_K_m_K_per_kW": 3.7, "conductivity_at_300_K_with_part_of_the_scattering_W_per_m_K": {"the change of mass alone": 200, "the change of the bonds alone": 251}, "other_conductivities_W_per_m_K": {"at 200 K": {"pure": 986, "with_defects": 226}, "at 400 K": {"pure": 344, "with_defects": 148}, "at 600 K": {"pure": 207, "with_defects": 112}, "with boundaries that limit free paths to 20 nm, at 300 K": {"pure": 39.1, "with_defects": 30.3}, "with boundaries that limit free paths to 100 nm, at 300 K": {"pure": 121, "with_defects": 65.8}, "with boundaries that limit free paths to 1000 nm, at 300 K": {"pure": 305, "with_defects": 104}}, "below_which_half_of_the_heat_is_carried_by_relaxation_times_at_300_K": {"frequency_THz": {"pure": 5.8}, "free_path_nm": {"pure": 510}}, "mean_scattering_rates_of_phonons_at_300_K_per_ns": {"2 THz": {"by_the_defects": 1.6, "by_their_mass_alone": 0.76, "by_their_bonds_alone": 0.27, "in_the_pure_crystal": 1.9}, "3 THz": {"by_the_defects": 35, "by_their_mass_alone": 5.9, "by_their_bonds_alone": 1.5, "in_the_pure_crystal": 8.5}, "4 THz": {"by_the_defects": 630, "by_their_mass_alone": 40, "by_their_bonds_alone": 5.7, "in_the_pure_crystal": 7.4}, "6 THz": {"by_the_defects": 53, "by_their_mass_alone": 340, "by_their_bonds_alone": 85, "in_the_pure_crystal": 22}, "8 THz": {"by_the_defects": 89, "by_their_mass_alone": 85, "by_their_bonds_alone": 140, "in_the_pure_crystal": 28}, "12 THz": {"by_the_defects": 100, "by_their_mass_alone": 59, "by_their_bonds_alone": 80, "in_the_pure_crystal": 91}}}, "lowest_resonance": {"frequency_THz": 3.8}, "the_guest's_neighbours": [{"to": "4 C", "distance_Å": 2.17, "stretching_constant_eV_per_Å2": 6.8}], "Si's_neighbours_in_the_pure_crystal": [{"to": "4 C", "distance_Å": 1.88, "stretching_constant_eV_per_Å2": 10.5}], "principal_stiffnesses_against_moving_that_atom_alone_eV_per_Å2": {"Cd": [12.4, 12.8, 12.8], "Si in the pure crystal": [27.0, 27.0, 27.0]}}, "PBEsol": {"mean_conductivity_at_300_K_without_free_carriers_W_per_m_K": {"pure": 463, "1e17 per cm³": 458, "1e18 per cm³": 431, "1e19 per cm³": 339, "1e20 per cm³": 162, "1e21 per cm³": 43.7}, "defects_per_cm3_that_lower_it_by": {"a tenth": 1.8e+18, "half": 4.2e+19}, "with_1e20_defects_per_cm3": {"fall_at_300_K_percent": 65, "added_thermal_resistivity_at_300_K_m_K_per_kW": 4.0, "conductivity_at_300_K_with_part_of_the_scattering_W_per_m_K": {"the change of mass alone": 182, "the change of the bonds alone": 232}, "other_conductivities_W_per_m_K": {"at 200 K": {"pure": 892, "with_defects": 210}, "at 400 K": {"pure": 306, "with_defects": 133}, "at 600 K": {"pure": 182, "with_defects": 98.7}, "with boundaries that limit free paths to 20 nm, at 300 K": {"pure": 37.5, "with_defects": 28.9}, "with boundaries that limit free paths to 100 nm, at 300 K": {"pure": 113, "with_defects": 61.6}, "with boundaries that limit free paths to 1000 nm, at 300 K": {"pure": 279, "with_defects": 96.4}}, "below_which_half_of_the_heat_is_carried_by_relaxation_times_at_300_K": {"frequency_THz": {"pure": 5.5}, "free_path_nm": {"pure": 510}}, "mean_scattering_rates_of_phonons_at_300_K_per_ns": {"2 THz": {"by_the_defects": 1.8, "by_their_mass_alone": 0.89, "by_their_bonds_alone": 0.32, "in_the_pure_crystal": 2.6}, "3 THz": {"by_the_defects": 43, "by_their_mass_alone": 7.3, "by_their_bonds_alone": 1.7, "in_the_pure_crystal": 8.7}, "4 THz": {"by_the_defects": 530, "by_their_mass_alone": 56, "by_their_bonds_alone": 6.3, "in_the_pure_crystal": 7.2}, "6 THz": {"by_the_defects": 57, "by_their_mass_alone": 260, "by_their_bonds_alone": 82, "in_the_pure_crystal": 25}, "8 THz": {"by_the_defects": 100, "by_their_mass_alone": 76, "by_their_bonds_alone": 140, "in_the_pure_crystal": 32}, "12 THz": {"by_the_defects": 110, "by_their_mass_alone": 61, "by_their_bonds_alone": 82, "in_the_pure_crystal": 100}}}, "lowest_resonance": {"frequency_THz": 3.7}, "the_guest's_neighbours": [{"to": "4 C", "distance_Å": 2.16, "stretching_constant_eV_per_Å2": 6.9}], "Si's_neighbours_in_the_pure_crystal": [{"to": "4 C", "distance_Å": 1.89, "stretching_constant_eV_per_Å2": 10.1}], "principal_stiffnesses_against_moving_that_atom_alone_eV_per_Å2": {"Cd": [12.4, 12.7, 12.7], "Si in the pure crystal": [25.2, 25.2, 25.2]}}}, "agreement": "At 300 K, 1e20 of these defects per cm³ lower the mean conductivity by 64% in r²SCAN, 66% in HSE06 and 65% in PBEsol. So the methods agree closely on the added resistivity, whose largest value is 1.09 times the smallest. Beside that of the Si that it replaces, the guest's mean stiffness is 53% lower in r²SCAN, 53% lower in HSE06 and 50% lower in PBEsol. In r²SCAN and PBEsol the change of mass alone scatters more than that of the bonds; in HSE06 the changes of mass and of the bonds scatter about equally. The lowest resonance is at 3.8 THz in r²SCAN, 3.8 THz in HSE06 and 3.7 THz in PBEsol.", "structure": {"host": {"cell_in_Å": {"r²SCAN": {"a": 4.354}, "HSE06": {"a": 4.344}, "PBEsol": {"a": 4.358}}, "sites_in_r²SCAN": [["Si", "4a", 0.0, 0.0, 0.0], ["C", "4c", 0.25, 0.25, 0.25]], "starting_structure": "a measured one from the Crystallography Open Database"}, "the_guest's_place_in_r²SCAN_as_fractions_of_the_cell": [0.001, 0.001, 0.999], "nearby_atoms_in_r²SCAN_in_Å_from_the_guest_with_x_along_a_and_y_in_the_plane_of_a_and_b": [["Cd", 0.0, 0.0, 0.0], ["C", 1.25, 1.25, 1.26], ["C", -1.26, 1.25, -1.25], ["C", 1.25, -1.26, -1.25], ["C", -1.26, -1.26, 1.26], ["Si", 2.21, 2.21, 0.0], ["Si", -2.22, -0.01, -2.21], ["Si", 0.0, 2.21, -2.21], ["Si", 2.21, -0.01, 2.22], ["Si", 2.21, -2.22, 0.01], ["Si", -0.01, -2.22, -2.21], ["Si", 2.21, 0.0, -2.21], ["Si", -2.22, 2.21, 0.01], ["Si", -0.01, 2.21, 2.22], ["Si", -2.22, -2.22, -0.01], ["Si", 0.01, -2.22, 2.22], ["Si", -2.22, 0.01, 2.22]]}, "notes": {"on all the methods": ["These values are for this defect alone, spread at random, with no clusters or precipitates. The higher concentrations may be far more than the crystal can dissolve.", "A charged defect comes with free carriers or with other defects that balance its charge, and their own scattering is left out, as is any heat that carriers conduct. For a shallow dopant, the free carriers can scatter more than the dopant does.", "The charge's pull on the ions is included only within the supercell. In 16 tests in r²SCAN, carrying it on to 11 Å by Coulomb's law typically raised the added resistivity by about 10% (from −4 to +21%), so it's probably a little low here, unless other charges screen that pull. The rates at the lowest frequencies typically rose by half, and at most nearly threefold, while some others fell. In 56 more tests it moved the lowest resonance by over 10% in about a tenth, and at most by a factor of two.", "Scattering by the defect's spin, or by its hopping between equivalent distortions, is left out.", "Spin–orbit coupling is left out.", "In r²SCAN, the added resistivity at 1e20 per cm³ changes by 6.7% without the finest mesh of wavevectors, by relaxation times, and by 6.7% if the second neighbours' own force constants come from the strain alone.", "In the small supercell, one k-point leaves a force of up to 0.24 eV/Å in r²SCAN on the structure that was relaxed with several. So the defect feels its periodic images strongly there, and the other methods' differences from r²SCAN are less sure.", "The pure crystal's own force constants and scattering rates were calculated once beforehand, in 93 core-hours, which the runs below leave out.", "VASP prints its BRMIX warning once in a charged cell's first, rough run, since that starts from neutral atoms' density. That one is harmless."], "on PBEsol": ["Its highest filled level lies only 0.26 eV below the lowest empty one of that spin. The force constants are sensitive to that gap, and phonons may also scatter by exciting the electrons, which is left out."]}, "run_times": ["r²SCAN relaxation in VASP, 2 runs (64 to 216 atoms): 293 to 922 s each on 32 vCPUs (AMD EPYC, Intel Xeon).", "r²SCAN relaxation in VASP (64 atoms): 57 s on 16 vCPUs (AMD EPYC).", "r²SCAN force constants in VASP (64 atoms): 1,000 s on 16 vCPUs (AMD EPYC).", "the change in the force constants, and the supercell's stability, 4 runs: 2 s each on 4 vCPUs (AMD EPYC, Intel Xeon).", "r²SCAN force constants in VASP, 3 runs (216 atoms): 1,994 to 3,378 s each on 32 vCPUs (AMD EPYC, Intel Xeon).", "the T-matrix, and the Boltzmann equation in phono3py, 3 runs: 311 to 372 s each on 16 vCPUs (AMD EPYC, Intel Xeon).", "the scattering's phase shifts, for any resonances, 3 runs: 65 to 84 s each on 16 vCPUs (AMD EPYC, Intel Xeon).", "HSE06 relaxation in VASP (64 atoms): 359 s on 16 vCPUs (AMD EPYC).", "HSE06 single point, with the orbitals' phases, in VASP (64 atoms): 476 s on 16 vCPUs (AMD EPYC).", "HSE06 force constants in VASP (64 atoms): 1,564 s on 16 vCPUs (AMD EPYC).", "PBEsol relaxation in VASP (64 atoms): 70 s on 16 vCPUs (AMD EPYC).", "PBEsol force constants in VASP (64 atoms): 389 s on 16 vCPUs (Intel Xeon)."]}